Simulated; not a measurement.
{"formula": "NaTl2RhCl6", "space_group": "Fm-3m", "property": "relaxed structure and formation energy", "method": {"name": "r²SCAN+rVV10", "program": "our DFT code"}, "notes": ["A learned potential took the relaxation's first steps, and DFT finished it. No distortion of lower symmetry was looked for, except any that an order of spins or orbitals brings, so the crystal may be unstable against one.", "The values with spin–orbit coupling rest on a further run, with no atom moved. All the others leave it out. In our tests on six compounds, our DFT code and VASP differed by 0.01 eV per atom on average in the coupling's effect on the formation energy.", "The hull is built from a list of measured and predicted phases of these elements, in the same method. Most of those were relaxed by a learned potential and then loosely by DFT, which in a few left the potential's cell as it was.", "In our tests the cohesive energies of 22 transition metals missed by 0.4 eV per atom on average, and a compound carries its elements' errors in proportion.", "Without spin–orbit coupling, which lowers free atoms of Tl, Pb, Bi and Po, the cohesive energy is too high.", "The formation energy is relative to bcc Na, hcp Tl, fcc Rh and Cl₂ molecules.", "Our list of phases has no other structure of this formula, so none was compared.", "In our tests on compounds of Rh, Ir, Pd, Pt or Au with oxygen or a halogen, the gap in r²SCAN+rVV10 was typically 30 to 50% narrower than HSE06's, which may itself be too wide."], "values": {"formation_energy_eV_per_atom": -1.289, "energy_above_hull_meV_per_atom": 27, "cohesive_energy_eV_per_atom": 3.24, "band_gap_eV": 1.7, "gap_is_direct": false, "least_direct_gap_eV": 1.75, "density_g_per_cm3": 5.04, "volume_Å3_per_atom": 24.63, "magnetic_order": "none", "formation_energy_with_spin_orbit_eV_per_atom": -1.25, "band_gap_with_spin_orbit_eV": 1.64, "least_direct_gap_with_spin_orbit_eV": 1.65, "dimensions_of_bonding": 3, "is_polar": false, "nearest_neighbours_Å": {"Rh–Cl": 2.33, "Na–Cl": 2.64, "Tl–Cl": 3.52}, "neighbours": {"Na": "6 Cl at 2.64 Å [NaCl₆ octahedron]", "Tl": "12 Cl at 3.52 Å [TlCl₁₂ cuboctahedron]", "Rh": "6 Cl at 2.33 Å [RhCl₆ octahedron]", "Cl": "1 Rh at 2.33 Å, 1 Na at 2.64 Å and 4 Tl at 3.52 Å"}, "lowest_mixture_of_other_formulas": [{"formula": "Tl3Rh2Cl9", "space_group": "P6_3/mmc", "share_of_atoms": 0.467, "formation_energy_eV_per_atom": -1.09, "structure_is_by_analogy": true}, {"formula": "Tl3RhCl6", "space_group": "P2_1/c", "share_of_atoms": 0.333, "formation_energy_eV_per_atom": -1.133, "structure_is_by_analogy": true}, {"formula": "NaCl", "space_group": "Fm-3m", "share_of_atoms": 0.2, "formation_energy_eV_per_atom": -2.147, "structure_is_from": "the Materials Project"}], "energy_above_that_mixture_meV_per_atom": 27}, "structure": {"cell": {"a": 9.951}, "sites": [["Na", "4a", 0, 0, 0], ["Tl", "8c", 0.25, 0.25, 0.25], ["Rh", "4b", 0.5, 0.5, 0.5], ["Cl", "24e", 0.2655, 0, 0]], "relaxed_in": "r²SCAN+rVV10", "before_relaxation": {"source": "a calculated one from the Alexandria database", "space_group": "Fm-3m", "cell": {"a": 10.182}, "sites": [["Na", "4a", 0, 0, 0], ["Tl", "8c", 0.25, 0.25, 0.25], ["Rh", "4b", 0.5, 0.5, 0.5], ["Cl", "24e", 0.2682, 0, 0]]}}, "notes_on_the_results": {"notes": ["Through its 6 Cl, Na shares faces with 8 Tl, and corners with 6 Rh. Through its 12 Cl, Tl shares faces with 4 Na, 6 Tl and 4 Rh, and corners with 12 Tl. Through its 6 Cl, Rh shares faces with 8 Tl, and corners with 6 Na.", "No moments survive from a start with parallel spins.", "The band gap is indirect, from a point near k = (0.78, 0.44, 0.22) to X. The least direct gap lies at X. Here k is in the reciprocal axes of the conventional cell."], "on_the_method": {"known_error": "On compounds with a large volume per atom in our tests, it missed measured formation enthalpies by 0.06 eV per atom and volumes by 1.7% on average. Its competing phases and elements may have used any of our builds. Put on one zero, their energies agreed within 0.13 meV per atom in nine of ten, but about one magnetic run in fifty ended in another state."}}, "run_times": {"relaxation_and_ground_state": ["The learned potential PET-MAD, first guess at the structure, which DFT may not use (10 atoms): 10 s on 4 vCPUs (AMD EPYC).", "Our DFT code, r²SCAN+rVV10 single point, 2 runs (10 atoms): 3 s (3×3×3 k-mesh) and 15 s (4×4×4 k-mesh, spin-polarised) on 4 vCPUs.", "Our DFT code, r²SCAN+rVV10 relaxation (10 atoms, 4×4×4 k-mesh, 5 steps): 7 s on 4 vCPUs (AMD EPYC).", "Our DFT code, r²SCAN+rVV10 relaxation (10 atoms, 6×6×6 k-mesh, 2 steps): 7 s on 16 vCPUs (Intel Xeon).", "Our DFT code, r²SCAN+rVV10 single point with band energies, 2 runs (10 atoms, 4×4×4 k-mesh): 4 s (bands at 15 k-points) and 12 s (bands at 21 k-points) on 4 vCPUs.", "Our DFT code, r²SCAN+rVV10+SOC single point with band energies (10 atoms, 3×3×3 k-mesh, bands at 7 k-points): 9 s on 16 vCPUs (Intel Xeon).", "Together these used 7.7 vCPU-minutes."]}}